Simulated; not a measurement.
{"formula": "Gd2WO6", "space_group": "P2_12_12_1", "property": "orbital make-up of the electronic states", "method": {"name": "r²SCAN, with Löwdin's projections of the states", "program": "our DFT code", "known_error": "In our tests on 61 crystals, our DFT code and VASP agreed within 0.05 eV on a centre and 1 point on a share nine times in ten, but another choice of orbitals often changes a share by 10 to 60% of itself, and typically moves a centre by 0.1 eV, or by 0.3 for an early metal's d and 0.7 for a metal's p."}, "notes": ["Our DFT code projects the states on free atoms' orbitals, made orthogonal by Löwdin's method, and our own script averages over energy, so counts and shares are approximate.", "A shell's centre is the mean energy of the middle 80% of its filled states, over all its element's atoms, and its marks are the means around their 10% and 90% points. Its count includes its share of the bonds, so a formally empty shell has one too.", "What a shell has below the lowest energy that is counted, as in the 2s bands of N, O and F, is left out, so its count can be short.", "r²SCAN puts Gd's filled 4f states about 3 eV too high, and its empty ones too low.", "Energies are from the valence-band top, and states are counted down to −12 eV. A shell may have gaps between its marks, so its centre is a mean and needn't be a level. Weight in a distant band can pull a mark far out, and the centre too.", "The shares of the highest filled and the lowest empty state are means over any states that are degenerate with them. Those within 0.3 eV can differ, since a flatter band nearby can outweigh that state.", "The rest of the states lies in shells that aren't named, such as most elements' outer s, or in no orbital, as between the atoms. Most metals' empty p shells aren't projected on, so their neighbours' counts and shares take in part of that weight.", "The d shell of Gd is wide enough to take in part of the neighbours' states, so its weight in the filled states can be too high.", "These states are calculated without spin–orbit coupling, which would split Gd 4f and W 5d.", "The remaining notes are on the crystal's structure and ground state.", "A real form can lie above another if it is made at high pressure or temperature. DFT can also misrank two forms, as r²SCAN puts rutile above anatase, and hcp Co above bcc.", "In a wide-gap oxide of Ti, V, Nb, Ta, Mo or W, the gap in r²SCAN is typically 0 to 15% below the measured edge of absorption, by our tests.", "r²SCAN can choose the wrong magnetic order, or give one to a crystal that really has none."], "caution": "The crystal's structure or ground state is in some doubt; see the notes after the results.", "values": {"filled_shells": {"Gd 5d": {"electrons_per_atom": 1.1, "centre_eV": -2.65, "lower_mark_eV": -4.5, "upper_mark_eV": -0.8}, "Gd 4f": {"electrons_per_atom": 7.1, "centre_eV": -2.1, "lower_mark_eV": -2.5, "upper_mark_eV": -1.4}, "W 5d": {"electrons_per_atom": 3.0, "centre_eV": -4.15, "lower_mark_eV": -4.7, "upper_mark_eV": -2.8}, "O 2p": {"electrons_per_atom": 4.9, "centre_eV": -2.03, "lower_mark_eV": -4.3, "upper_mark_eV": -0.4}}, "shares_within_0.3_eV_of_the_valence_band_top_percent": {"O 2p": 90, "Gd 4f": 5, "Gd 5d": 2, "the rest": 2}, "shares_within_0.3_eV_of_the_conduction_band_bottom_percent": {"W 5d": 59, "O 2p": 23, "Gd 5d": 10, "Gd 4f": 5, "the rest": 4}, "shares_of_the_highest_filled_state_percent": {"O 2p": 91, "Gd 4f": 5, "Gd 5d": 2, "the rest": 2}, "shares_of_the_lowest_empty_state_percent": {"W 5d": 59, "O 2p": 20, "Gd 5d": 13, "Gd 4f": 4, "the rest": 5}}, "structure": {"cell": {"a": 5.285, "b": 9.15, "c": 10.016}, "sites": [["Gd", "4a", 0.0218, 0.1037, 0.4648], ["Gd", "4a", 0.0342, 0.2194, 0.8712], ["W", "4a", 0.0405, 0.4954, 0.3482], ["O", "4a", 0.077, 0.8464, 0.0288], ["O", "4a", 0.173, 0.9518, 0.2924], ["O", "4a", 0.1872, 0.6364, 0.8201], ["O", "4a", 0.1897, 0.6383, 0.2379], ["O", "4a", 0.226, 0.112, 0.0668], ["O", "4a", 0.2495, 0.5898, 0.492]], "relaxed_in": "r²SCAN", "starting_structure": "a calculated one from the Materials Project"}, "ground_state": {"method": "r²SCAN", "program": "our DFT code", "energy_above_hull_meV_per_atom": 8, "magnetic_order": "antiferromagnetic", "kind_of_order_is_decided_in_this_method": false}, "notes_on_the_results": {"notes": ["The remaining notes are on the crystal's structure and ground state.", "The crystal lies 8 meV per atom above another structure of this formula, one built by analogy with a form of Sm₂WO₆, in space group P2/c.", "The magnetic order is undecided, since the lowest states are too close to rank with confidence."]}, "run_times": {"this_property": ["Our DFT code, r²SCAN single point with density of states (36 atoms, 45 k-points, 396-point k-mesh for the density of states, spin-polarised): 18 min on 16 vCPUs (AMD EPYC)."]}}